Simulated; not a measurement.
{"formula": "GeAsP", "space_group": "C2", "property": "lattice thermal conductivity", "of": {"temperature_K": 600}, "method": {"name": "the phonons' Boltzmann equation with three-phonon, four-phonon and isotope scattering, and wave-like tunnelling between branches, on forces from r²SCAN+rVV10", "program": "The DFT code, phono3py 4.13 and FourPhonon 1.3, with our own scripts for the force constants", "known_error": "In our test of r²SCAN+rVV10 near 300 K on 14 crystals of layers or chains, and none of molecules, it was typically a factor of 1.4 from the measured value, and mostly too high."}, "notes": ["As and P are ordered here on sites with like surroundings, over which a real sample may mix them at random. The conductivity is the ordered model's. Scattering by disorder is left out, so the disordered alloy's may be several times lower, above all where it mixes unlike masses.", "The conductivity is a mean over directions, for the perfect lattice as it is at 0 K, whether or not that survives to this temperature.", "The force constants were fitted to the forces in 244 randomly displaced supercells, with Born charges found by perturbation theory with r²SCAN.", "Across weak bonds the value is the least sure: in three layered crystals, other random supercells moved it by 11 to 24%, and the ratio of the best direction to the worst by up to 37%.", "The strongest bonds set the cubic forces' share, which says little of a loosely held atom.", "The carriers' medians are weighted by the heat that each mode carries, and that of the free path needn't be the product of the other two. These medians follow whichever modes still carry the heat, so more scattering can raise them.", "The carriers' speed along a direction is only its part that way, and the figures that name no direction are of the mean.", "Branches are counted from the lowest at each wavevector.", "The phonons' mesh has 2,250 wavevectors, and a listed mode's share of the heat is that of all its equivalent wavevectors together. The modes nearest Γ also stand for the longer waves that the mesh misses, so their shares, and those of the lowest frequencies, depend on the mesh.", "Tunnelling between branches is in the conductivity, and is left out of the shares of the heat and of the medians.", "The grains' walls are taken to scatter every phonon. The values by axis within one grain include tunnelling.", "Wavevectors q are in the reciprocal axes of the conventional cell.", "The remaining notes are on the crystal's structure and ground state.", "The gap in r²SCAN+rVV10 is typically 20 to 30% too narrow, by our tests."], "values": {"conductivity_W_per_m_K": 7.1, "conductivity_by_axis_W_per_m_K": {"a": 2.5, "b": 10, "c": 9.6}, "principal_conductivities_W_per_m_K": [1.6, 9.6, 10], "isotopically_pure_conductivity_W_per_m_K": 7.2, "conductivity_in_100_nm_grains_W_per_m_K": 3.4, "conductivity_by_axis_within_one_100_nm_grain_W_per_m_K": {"a": 1.3, "b": 4.7, "c": 4.5}, "frequency_below_which_heat_is_carried_in_100_nm_grains_cm-1": {"50%": 52, "90%": 106}, "percent_of_heat_by_the_lowest_three_branches_in_100_nm_grains": 87, "lattice_thermal_diffusivity_mm2_per_s": 4.5, "isochoric_heat_capacity_MJ_per_m3_K": 1.59, "heat_carriers": {"median_free_path_nm": 110, "median_speed_km_per_s": 2.8, "median_lifetime_ps": 37, "percent_of_heat_capacity_that_carries_half_the_heat": 0.62}, "heat_carriers_along_the_best_direction": {"median_speed_km_per_s": 2.5, "median_lifetime_ps": 38, "percent_of_heat_capacity_that_carries_half_the_heat": 0.33}, "heat_carriers_along_the_worst_direction": {"median_speed_km_per_s": 1.1, "median_lifetime_ps": 32, "percent_of_heat_capacity_that_carries_half_the_heat": 0.48}, "frequency_below_which_heat_is_carried_cm-1": {"50%": 38, "90%": 82}, "percent_of_heat_by_frequency_cm-1": {"0 to 20": 12, "20 to 40": 41, "40 to 60": 26, "60 to 80": 10, "80 to 100": 5, "100 to 120": 2, "over 120": 4}, "percent_of_heat_by_branch": {"1": 16, "2": 37, "3": 40, "4": 2, "5": 2, "6": 1, "7 to 18": 2}, "modes_that_carry_the_most_heat": [{"branch": 3, "at": "q = (0, 1/15, 0)", "equivalent_wavevectors": 2, "frequency_cm-1": 20, "speed_km_per_s": 4.5, "lifetime_ps": 330, "percent_of_heat": 4.0}, {"branch": 3, "at": "q = (1/5, 1/15, −1/15)", "equivalent_wavevectors": 4, "frequency_cm-1": 32, "speed_km_per_s": 4.7, "lifetime_ps": 120, "percent_of_heat": 2.9}, {"branch": 3, "at": "q = (0, 1/15, 1/15)", "equivalent_wavevectors": 4, "frequency_cm-1": 31, "speed_km_per_s": 4.8, "lifetime_ps": 110, "percent_of_heat": 2.7}, {"branch": 3, "at": "q = (0, 0, 1/15)", "equivalent_wavevectors": 2, "frequency_cm-1": 21, "speed_km_per_s": 4.5, "lifetime_ps": 190, "percent_of_heat": 2.4}, {"branch": 3, "at": "q = (1/5, 0, −1/15)", "equivalent_wavevectors": 2, "frequency_cm-1": 21, "speed_km_per_s": 4.3, "lifetime_ps": 160, "percent_of_heat": 2.1}, {"branch": 2, "at": "q = (0, 1/15, 0)", "equivalent_wavevectors": 2, "frequency_cm-1": 15, "speed_km_per_s": 3.4, "lifetime_ps": 260, "percent_of_heat": 1.9}, {"branch": 2, "at": "q = (0, 1/15, 1/15)", "equivalent_wavevectors": 4, "frequency_cm-1": 18, "speed_km_per_s": 2.7, "lifetime_ps": 230, "percent_of_heat": 1.8}, {"branch": 3, "at": "q = (1/5, 1/15, 0)", "equivalent_wavevectors": 4, "frequency_cm-1": 24, "speed_km_per_s": 4.0, "lifetime_ps": 97, "percent_of_heat": 1.8}], "heat_capacity_weighted_anharmonic_linewidth_percent_of_frequency": 1.4, "cubic_forces_at_classical_thermal_displacements_percent_of_harmonic": 22, "four_phonon_percent_of_heat_carrying_phonons_scattering": 11, "tunnelling_percent_of_conductivity": 1}, "structure": {"cell": {"a": 12.807, "b": 5.036, "c": 5.041, "beta": 110.36}, "sites": [["Ge", "4c", 0.2499, 0, 0.246], ["As", "4c", 0.1217, 0.6594, 0.2969], ["P", "4c", 0.1329, 0.3314, 0.9783]], "relaxed_in": "r²SCAN+rVV10", "starting_structure": "a calculated one from the Alexandria database"}, "ground_state": {"method": "r²SCAN+rVV10", "program": "dft", "energy_above_hull_meV_per_atom": 60, "magnetic_order": "none"}, "notes_on_the_results": {"notes": ["The direction of the lowest principal value lies along the normal to b and c.", "The conductivity would be 14% higher without four-phonon scattering, and 5% lower in the relaxation-time approximation.", "Our own correction for the longest sound waves, which phono3py's mesh samples poorly, gives 11% of the conductivity.", "By the fitted force constants, the lowest optical mode at Γ is 102 cm⁻¹, with 58% of its kinetic energy on Ge and 32% on As; and the lowest mode of the waves that double the cell, at the zone-boundary point q = (1, 0, 0), is 29 cm⁻¹, moving the atoms mostly along b, with 42% of its kinetic energy on Ge, 42% on As and 16% on P. Under 40 cm⁻¹ the fit can be off by tens of cm⁻¹, and can hide a weak instability. A mode can be low because its atoms are heavy, so these shares needn't show which atom is held most loosely.", "A separate calculation of its harmonic spectrum, by frozen waves, found no imaginary mode at its own wavevectors."]}, "run_times": {"this_property": ["Drawing of randomly displaced supercells: 1 s on 4 vCPUs (AMD EPYC).", "r²SCAN+rVV10 single point, 114 runs: from 5 s (18 atoms, 24 k-points) to 31 s (30 atoms, 24 k-points) on 16 vCPUs, summing to 24 min.", "r²SCAN+rVV10 single point, 134 runs: from 9 s (18 atoms, 16 k-points) to 47 s (24 atoms, 12 k-points) on 4 vCPUs (Intel Xeon), summing to 51 min.", "r²SCAN DFPT permittivity and Born charges with their ground state (6 atoms, 120 k-points, 540-point k-mesh for the density and further k-points of its own for the field's response): 57 s on 16 vCPUs (Intel Xeon).", "phono3py and FourPhonon, phonon Boltzmann transport with three-phonon scattering and randomly sampled four-phonon processes, after a fit of force constants to given forces (6 atoms, 2,250 three-phonon q-points): 6.1 min on 16 vCPUs (AMD EPYC).", "Together these used 12 vCPU-hours."]}}